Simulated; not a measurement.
{"formula": "C10H12Br4N2Pb", "space_group": "C2/m", "property": "band gap under pressure", "method": {"name": "r²SCAN+rVV10, from cells of slightly less and more volume with the shape and atoms relaxed, at 0 K", "program": "dft", "known_error": "In our tests of r²SCAN on nine mostly stiff crystals without moments, the gap's dE/d ln V was on average 1.0 eV from the measured one and its dE/dP 7 meV per GPa, though a soft crystal's error per GPa can be many times that."}, "notes": ["Its molecules, chains or layers are only weakly bound to one another, so the modulus, and any slope per GPa, is rough.", "The slopes leave out spin–orbit coupling, which can change them."], "caution": "Some of these results are doubtful; see the notes after them.", "values": {"gap_slope_with_pressure_meV_per_GPa": -56.5, "gap_slope_with_log_volume_eV": 0.99, "least_direct_gap_slope_with_log_volume_eV": 1.06, "hydrostatic_bulk_modulus_GPa": 17.5}, "structure": {"cell": {"a": 9.33, "b": 27.819, "c": 6.011, "beta": 102.79}, "sites": [["N", "8j", 0.0896, 0.1531, 0.3546], ["H", "8j", 0.0021, 0.0443, 0.26], ["H", "8j", 0.0737, 0.316, 0.3543], ["H", "8j", 0.1644, 0.0457, 0.4781], ["H", "8j", 0.1564, 0.2395, 0.2111], ["H", "8j", 0.1566, 0.153, 0.2351], ["H", "8j", 0.164, 0.0729, 0.2112], ["Pb", "4g", 0, 0.4212, 0], ["C", "8j", 0.0428, 0.282, 0.4172], ["C", "8j", 0.0479, 0.1112, 0.4222], ["C", "8j", 0.0459, 0.1965, 0.4206], ["C", "8j", 0.0886, 0.2398, 0.3362], ["C", "8j", 0.098, 0.0662, 0.3362], ["Br", "4h", 0, 0.4145, 0.5], ["Br", "4i", 0.2668, 0, 0.9093], ["Br", "8j", 0.2346, 0.3444, 0.0455]], "relaxed_in": "r²SCAN+rVV10", "starting_structure": "a measured one from the Crystallography Open Database"}, "ground_state": {"method": "r²SCAN+rVV10", "program": "dft", "energy_above_hull_meV_per_atom": 160, "band_gap_eV": 0.74, "band_gap_with_spin_orbit_eV": 0.68, "magnetic_order": "none"}, "notes_on_the_results": {"notes": ["With 2% less and more volume (steps of 0.02 in ln V), and the shape and atoms relaxed, the pressure changes by +0.37 and −0.33 GPa, which is a bulk modulus of 17.5 GPa. Each 1% of volume changes a by 0.28%, b by 0.45% and c by 0.19%, and the angles too.", "The r²SCAN+rVV10 gap changes by −22 meV when squeezed and by +18 meV when stretched, so dE/d ln V is 0.99 eV and dE/dP is −56.5 meV per GPa.", "The least direct gap changes by −23 meV when squeezed and by +20 meV when stretched, so its dE/d ln V is 1.06 eV and its dE/dP is −60.5 meV per GPa.", "A slope of under 1 eV in the volume is within the method's error, so even its sign is unsure.", "The remaining notes are on the crystal's structure and ground state.", "Spin–orbit coupling narrows the gap in r²SCAN+rVV10 little, if at all. In our tests on such compounds of Pb, Bi or Po, that gap was typically 20 to 30% narrower than HSE06's, which may itself be too wide."]}, "run_times": {"this_property": ["r²SCAN+rVV10 relaxation in a fixed cell, 7 runs (58 atoms, 48 k-points): from 23 s (2 steps) to 67 s (7 steps) on 16 vCPUs (AMD EPYC), summing to 5.6 min.", "r²SCAN+rVV10 single point with band energies, 3 runs (58 atoms): from 20 s (40 k-points, bands at 29 k-points) to 26 s (36 k-points, bands at 37 k-points) on 16 vCPUs (AMD EPYC), summing to 67 s.", "Together these used 1.8 vCPU-hours."]}}